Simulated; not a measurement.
{"formula": "NH4MgPO4·6H2O", "space_group": "Pmn2_1", "property": "point defect", "of": {"defect": "interstitial O"}, "method": {"name": "r²SCAN+rVV10 supercell at one k-point, searched from several starting structures in PBEsol, corrected for its size, and set against HSE06's band edges", "program": "VASP 6.6.1, with our DFT code for the band edges and the permittivity, and pydefect 0.10.1 for the correction"}, "notes": ["Charges from +2 to −2 were calculated, in a supercell of 116 atoms whose images lie 9.2 Å apart. There, at one mean-value k-point, away from Γ, VASP relaxed 17 defect structures with PBEsol, and then, with r²SCAN+rVV10, the best at each charge that the defect held. A relaxation stops, often at its first step in the second functional, once it is predicted to gain under 4 meV more in the first or 8 meV in the second, and that gain is counted. One that runs out of steps may have up to 50 meV left. The size correction (after Kumagai and Oba) uses a static permittivity of 5.4 to 6.9 by axis.", "Each charge's spin was chosen at a k-point that splits degenerate levels, and in PBEsol unless another came close there, so a higher one may be the true one. Only its likeliest places were calculated, so a lower one may have been missed. Only the nearest neighbours are listed, so longer bonds may be left out.", "The remaining notes are on the crystal's structure and ground state.", "In a crystal of molecules, the gap in r²SCAN+rVV10 was typically 35 to 45% narrower than by G₀W₀ in our tests."], "caution": "Some of these results are doubtful; see the notes after them.", "values": {"stable_charges": null, "transition_levels": null, "formation_energy_with_fermi_level_at_valence_band_top_eV": null, "formation_energy_with_fermi_level_in_mid_gap_eV": null}, "structure": {"cell": {"a": 6.902, "b": 6.049, "c": 11.128}, "sites": [["N", "2a", 0, 0.1217, 0.0003], ["H", "2a", 0, 0.1449, 0.0915], ["H", "2a", 0, 0.2709, 0.9529], ["H", "2a", 0, 0.678, 0.3959], ["H", "2a", 0, 0.7769, 0.5278], ["H", "4b", 0.1205, 0.0275, 0.9803], ["H", "4b", 0.1169, 0.5084, 0.2412], ["H", "4b", 0.1808, 0.877, 0.7166], ["H", "4b", 0.1798, 0.6673, 0.9331], ["H", "4b", 0.202, 0.2953, 0.5544], ["H", "4b", 0.2512, 0.1245, 0.7298], ["Mg", "2a", 0, 0.1289, 0.3613], ["P", "2a", 0, 0.499, 0.733], ["O", "2a", 0, 0.4469, 0.2819], ["O", "2a", 0, 0.5198, 0.8714], ["O", "2a", 0, 0.7314, 0.6752], ["O", "2a", 0, 0.8163, 0.4412], ["O", "4b", 0.1839, 0.3755, 0.6918], ["O", "4b", 0.2062, 0.0304, 0.2411], ["O", "4b", 0.2224, 0.235, 0.4718]], "relaxed_in": "r²SCAN+rVV10", "starting_structure": "a measured one from the Crystallography Open Database"}, "ground_state": {"method": "r²SCAN+rVV10", "program": "our DFT code", "energy_above_hull_meV_per_atom": 0, "magnetic_order": "none"}, "notes_on_the_results": {"notes": ["The band edges are HSE06's, by our DFT code, 6.7 eV apart. Aligned by the mean electrostatic potential, HSE06's valence-band top lies 0.79 eV below r²SCAN+rVV10's, and its conduction-band bottom 0.51 eV above r²SCAN+rVV10's, whose gap is 5.42 eV with the supercell's settings. Unless it is said below, a deep level stays put while those edges move, so its depth changes by that edge's shift.", "The defect's levels aren't settled, since at a charge of 0 and −2 a run didn't finish or didn't settle.", "The study goes on without counting those runs of the defect, so none of the numbers below is settled. As the Fermi level rises through the gap, the defect's charge goes from +2 to +1, then 0, then −2. (+2/+1) lies 0.71 eV above the valence-band top and 6.01 eV below the conduction-band bottom. (+1/0) lies 1.69 eV above the valence-band top and 5.03 eV below the conduction-band bottom. (0/−2) lies 3.06 eV above the valence-band top and 3.66 eV below the conduction-band bottom. It takes more than one electron at once (negative U), and there the charge −1 lies 0.18 eV higher.", "At a charge of −2, it has 2 H at 0.97 to 1.00 Å, and 2 H atoms have moved 1.0 to 1.2 Å towards it. At a charge of 0, it has 1 O at 1.47 Å and 1 H at 1.63 Å, and 2 O atoms have moved 0.7 to 0.8 Å away from it. At a charge of +1, with one unpaired electron and 95% of the atoms' spin on two O, it has 1 O at 1.34 Å, and 2 H atoms have moved 0.7 to 0.9 Å away from it. At a charge of +2, with two unpaired electrons and 91% of the atoms' spin on two O, it has 1 O at 1.24 Å, and 2 H atoms have moved 1.1 Å away from it.", "Formation energy, not settled: 3.69 eV with the Fermi level in mid-gap (1.89 eV at the valence-band top and −3.03 eV at the conduction-band bottom), with a chemical potential, counted from the element at 0 K, of −2.49 eV for O, in equilibrium with N₂ gas at 1000 K and 1 bar, solid H₂O from the Materials Project and solid MgHPO₄·3H₂O from the Materials Project. By these energies the crystal can't form from H₂, N₂ and O₂ at 1000 K and 1 bar (−0.71 eV for H, −1.03 eV for N and −1.10 eV for O), so the growth that needs the least of those gases is taken, whether or not it is the best. Where the energy is below zero, the defect would form until it had moved the Fermi level.", "At a charge of 0 the defect can capture an electron from the conduction-band bottom, which frees 3.48 eV. Its luminescence isn't settled, since its levels aren't, so these numbers are only for information. The atoms then move, by 5.1 amu^½ Å in mass-weighted distance, and give 4.07 eV to phonons, which is more than that, so it gives off no light. Of that relaxation, 0.31 eV is the correction for the cell's size, mostly for the ions' polarisation beyond it. The motion and its forces are only those within the cell. By the forces that set off that motion, the phonons' mean energy is 27 meV, and so the Huang–Rhys factor is 151. The two states' parabolas cross 0.02 eV up, which is the classical barrier to capture without light. Any error in HSE06's gap passes into these energies. This capture is at the level (0/−1), 3.24 eV above the valence-band top and 3.48 eV below the conduction-band bottom. That isn't among the levels above, since the state at a charge of −1 misses being stable by 0.18 eV where it comes nearest. In that state, with one unpaired electron and 78% of the atoms' spin on one O, it has 1 H at 1.05 Å, and 2 O atoms have moved 0.9 to 1.0 Å away from it.", "At a charge of 0 and −2 at least one starting structure didn't settle, or rearranged the whole cell, and is left out."], "on_the_method": {"known_error": "This sort of defect wasn't checked systematically, but donors' levels deeper than 0.1 eV were 0.4 eV from measured ones on average, and anion vacancies' 0.6 eV; formation energies were 0.5 eV off for Schottky and Frenkel pairs, nearly all in halides, and a like calculation of neutral oxygen vacancies was 0.8 eV off."}}, "run_times": {"this_property": ["Our DFT code, r²SCAN single point (58 atoms, 24 k-points): 25 s on 4 vCPUs (AMD EPYC).", "Our DFT code, r²SCAN single point (58 atoms, 90 k-points): 10 s on 16 vCPUs (AMD EPYC).", "Our DFT code, r²SCAN single point with band energies, 3 runs (58 atoms): from 16 s (24 k-points, bands at 58 k-points) to 25 s (75 k-points, bands at 4 k-points) on 16 vCPUs, summing to 64 s.", "Our DFT code, HSE06 single point with band energies (58 atoms, 18 k-points, bands at 1 k-point): 94 s on 16 vCPUs (AMD EPYC).", "Our DFT code, r²SCAN DFPT Γ-point phonons, permittivity and Born charges with their ground state (58 atoms, 24 k-points, further k-points of its own for the field's response): 4.7 min on 16 vCPUs (Intel Xeon).", "pydefect, finite-size charge corrections, 27 runs: 2 to 3 s each on 4 vCPUs, summing to 58 s.", "Its runs, timed or not, include those on the perfect crystal, and any on an element, but not those behind its hull of competing phases."]}}